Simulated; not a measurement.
{"formula": "BaTiO3", "space_group": "R3m", "property": "spontaneous polarisation and its reversal", "method": {"name": "r²SCAN, by the Berry phase along a path from a relaxed non-polar structure, at 0 K", "program": "The DFT code, with our own scripts for that structure, the path, the branch and the barrier", "known_error": "In our tests on 22 ferroelectric phases, the polarisation at 0 K was typically 28% from the one measured at finite temperature and usually too high, by half or more in all five with barriers under 5 meV per atom. At worst it was 6.6 times the measured one in SrBi₂Ta₂O₉ and 3.5 times in Sn₂P₂S₆, or 1.9 and 2.3 times other published values, which we took up only after seeing those misses. No measurement tests the barrier or the field."}, "notes": ["The polarisation is the change from the reference, a non-polar structure halfway to the reversed crystal, on the one branch that the Berry phase follows over 5 points of a path from there to the crystal, which are interpolated and not relaxed. It is the charge that this route carries, and one that moves other atoms, or turns whole molecules, can give another size or the opposite sign.", "The reference was relaxed with its symmetry held, and is given with its own axes, origin and order of sites.", "The shifts of the crystal's sites run from the reference to the crystal, and are measured from the mean of the O atoms.", "The reference is the top of the path. Another route could be easier.", "The ideal field comes from the path's steepest slope of the energy against the polarisation, with the whole crystal turning over at once. Real crystals switch at far lower fields, by moving the walls between domains, if they don't break down first.", "The remaining notes are on the crystal's structure and ground state.", "The gap in r²SCAN is typically 20 to 30% too narrow, by our tests."], "values": {"spontaneous_polarisation_μC_per_cm2": 44.0, "switching_barrier_upper_bound_meV_per_atom": 8.7, "polar_well_depth_upper_bound_meV_per_atom": 8.7, "ideal_switching_field_upper_bound_MV_per_cm": 3.8, "its_components_along_the_axes_μC_per_cm2": {"c": -44.0}, "quanta_between_branches_μC_per_cm2": {"c": 172}, "shifts_along_the_polarisation_Å": {"Ba": 0.11, "Ti": 0.21, "O": 0.0}, "reference_band_gap_eV": 2.17, "reference_energy_above_the_crystal_meV_per_atom": 8.7, "reference_structure": {"space_group": "Pm-3m", "cell": {"a": 3.994}, "sites": [["Ba", "1a", 0, 0, 0], ["Ti", "1b", 0.5, 0.5, 0.5], ["O", "3c", 0, 0.5, 0.5]]}}, "measured": ["Measured: spontaneous polarisation 33 μC/cm² (rhombohedral perovskite, sample possibly not fully detwinned)."], "structure": {"cell": {"a": 5.68, "c": 6.994}, "sites": [["Ba", "3a", 0, 0, 0], ["Ti", "3a", 0, 0, 0.4866], ["O", "9b", 0.1635, 0.8365, 0.3496]], "relaxed_in": "r²SCAN", "starting_structure": "a measured one from the Crystallography Open Database"}, "ground_state": {"method": "r²SCAN", "program": "dft", "energy_above_hull_meV_per_atom": 0, "magnetic_order": "none"}, "notes_on_the_results": {"notes": ["The path has a gap at every point that was calculated."]}, "run_times": {"this_property": ["r²SCAN relaxation (5 atoms, 128 k-points, 8 steps): 7 s on 4 vCPUs (AMD EPYC).", "r²SCAN single point (5 atoms, 686 k-points): 2 s on 4 vCPUs (AMD EPYC).", "r²SCAN single point with band energies, 2 runs (5 atoms, 128 k-points): 5 s (bands at 4 k-points) and 8 s (bands at 44 k-points) on 4 vCPUs (Intel Xeon).", "r²SCAN single point with Berry-phase polarisation, 5 runs (5 atoms, 9×9×9 k-mesh): 6 to 15 s each on 4 vCPUs (AMD EPYC), summing to 50 s.", "Together these used 4.8 vCPU-minutes."]}}